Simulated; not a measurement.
{"formula": "Rb2YAcS4", "space_group": "P2/m", "property": "Bader charges", "method": {"name": "r²SCAN+rVV10, with Bader's analysis of the density", "program": "our DFT code", "known_error": "In our tests on over 100 crystals, our DFT code's and VASP's mean charges of an element differed by 0.01 e in the median, and by about 0.3 e at most, in perchlorates, where our DFT code's match a calculation with all the electrons."}, "notes": ["A Bader charge is not an oxidation state: in a salt it's usually smaller, and in an alloy it also counts how the atoms share the space.", "Our own script averages the atoms' charges, and gives any maximum of the density on a bond between two like atoms of a non-metal or metalloid to those atoms.", "The values leave out spin–orbit coupling.", "The remaining notes are on the crystal's structure and ground state.", "The gap in r²SCAN+rVV10 is typically 20 to 30% too narrow, by our tests."], "structure": {"cell": {"a": 7.365, "b": 4.24, "c": 8.006, "beta": 107.71}, "sites": [["Rb", "1a", 0, 0, 0], ["Rb", "1e", 0.5, 0.5, 0], ["Y", "1f", 0, 0.5, 0.5], ["Ac", "1g", 0.5, 0, 0.5], ["S", "2m", 0.2157, 0, 0.6962], ["S", "2n", 0.2465, 0.5, 0.2966]], "relaxed_in": "r²SCAN+rVV10", "starting_structure": "a calculated one from the Alexandria database"}, "values": {"mean_charges_e": {"Rb": 0.8, "Y": 2.05, "Ac": 2.05, "S": -1.43}, "mean_basin_volumes_Å3": {"Rb": 28.4, "Y": 15.2, "Ac": 24.6, "S": 35.4}}, "ground_state": {"method": "r²SCAN+rVV10", "program": "our DFT code", "energy_above_hull_meV_per_atom": 26, "magnetic_order": "none"}, "run_times": {"this_property": ["Our DFT code, r²SCAN+rVV10 single point with Bader charges (8 atoms, 168 k-points): 31 s on 4 vCPUs (Intel Xeon)."]}}